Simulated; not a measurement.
{"formula": "Sc2RuAg3", "space_group": "P4/mmm", "property": "surface energy and work function", "of": {"face": "(0 0 1)", "terminations": ["Ag, with Ag at 1.61 Å and Sc at 3.43 Å beneath it as cut", "Ag, with Sc at 1.81 Å beneath it as cut"]}, "method": {"name": "r²SCAN on a slab", "program": "dft", "known_error": "In our r²SCAN tests, work functions were 0.2 eV too low on average and up to 0.7 (37 faces of 16 crystals), and five elements' mean surface energies within 21% of measurement; compounds' are untested."}, "notes": ["The surface stress is rough: in our test on one face of a metal, it went from 0.8 to 1.9 N/m with the mesh and the thickness.", "The cut breaks 46.3 Ag–Ag (2.83 to 3.23 Å) and 9.3 Sc–Ag (3.43 Å) bonds per nm², for the two new faces together.", "The slab's two sides differ, so its energy and stress are their means, and any pair of numbers is in the order of the terminations.", "The slab is bare and stoichiometric. A learned potential (PET-OMat) chose its cut and starting positions, from which r²SCAN relaxed it, with its middle held. A reconstruction may have been missed, and no other thickness was tried."], "structure": {"cell": {"a": 3.286, "c": 9.883}, "sites": [["Sc", "2g", 0, 0, 0.1532], ["Ru", "1c", 0.5, 0.5, 0], ["Ag", "1b", 0, 0, 0.5], ["Ag", "2h", 0.5, 0.5, 0.3366]], "relaxed_in": "r²SCAN", "starting_structure": "a calculated one, made by putting other elements into a structure from the Materials Project or the Crystallography Open Database and relaxing it with the learned potential PET-OMat", "slab": {"atoms": 12, "thickness_A": 19.8, "surface_cell": {"a": 3.29, "b": 3.29, "gamma": 90.0}}}, "values": {"mean_surface_energy_J_per_m2": 1.07, "work_function_eV": [3.77, 4.14], "mean_tensile_surface_stress_averaged_over_directions_N_per_m": 1.5, "outer_atoms_move_out_from_slab_middle_A": [{"Ag": -0.14}, {"Ag": 0.06}]}, "ground_state": {"method": "r²SCAN", "program": "dft", "energy_above_hull_meV_per_atom": 12, "magnetic_order": "none"}, "notes_on_the_results": {"notes": ["Another cut of this face gives 1.09 J/m²."]}, "run_times": {"this_property": ["The learned potential PET-OMat, first guess at the structure, which DFT may not use (6 atoms): 9 s on 4 vCPUs (AMD EPYC).", "The learned potential PET-OMat, screening and relaxations of candidate slabs, 3 runs (at most 112 atoms): from 47 s (1 face) to 3.8 min (14 faces) on 16 vCPUs (AMD EPYC), summing to 5.4 min.", "r²SCAN relaxation in a fixed cell, 6 runs (cell with vacuum): from 9 s (12 atoms, 121 k-points, 4 steps) to 90 s (60 atoms, 24 k-points, 6 steps) on 16 vCPUs (AMD EPYC), summing to 5.2 min.", "r²SCAN single point, 4 runs: from 15 s (6 atoms, 2,023 k-points) to 44 s (12 atoms, 289 k-points, cell with vacuum) on 4 vCPUs (AMD EPYC), summing to 2.2 min.", "r²SCAN single point, 8 runs: from 16 s (12 atoms, 1,071 k-points) to 2.0 min (30 atoms, 102 k-points, cell with vacuum) on 16 vCPUs, summing to 7.3 min.", "Together these used 4.9 vCPU-hours.", "These runs were for 6 cuts of its faces together."]}}